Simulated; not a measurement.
{"formula": "BaSrPd4In2", "space_group": "P-6m2", "property": "orbital make-up of the electronic states", "method": {"name": "r²SCAN, with Löwdin's projections of the states", "program": "our DFT code", "known_error": "In our tests on 61 crystals, our DFT code and VASP agreed within 0.05 eV on a centre and 1 point on a share nine times in ten, but another choice of orbitals often changes a share by 10 to 60% of itself, and typically moves a centre by 0.1 eV, or by 0.3 for an early metal's d and 0.7 for a metal's p."}, "notes": ["Our DFT code projects the states on free atoms' orbitals, made orthogonal by Löwdin's method, and our own script averages over energy, so counts and shares are approximate.", "A shell's centre is the mean energy of the middle 80% of its filled states, over all its element's atoms, and its marks are the means around their 10% and 90% points. Its count includes its share of the bonds, so a formally empty shell has one too.", "Energies are from the Fermi level, and states are counted down to −12 eV, or −17 for Ba 5p, In 5s and In 5p. A shell may have gaps between its marks, so its centre is a mean and needn't be a level. Weight in a distant band can pull a mark far out, and the centre too.", "Densities of states are of both spins, and are converged to about 5%, except beside narrow peaks and in dips. Those at the Fermi level are averaged over about 0.1 eV, so beside a steep edge they take in its tail.", "The rest of the states lies in shells that aren't named, such as most elements' outer s, or in no orbital, as between the atoms. Most metals' empty p shells aren't projected on, so their neighbours' counts and shares take in part of that weight.", "The empty d shells of Ba and Sr are projected on for the shares, and not for the counts.", "The d shells of Ba and Sr are wide enough to take in part of the neighbours' states, so their weight at the Fermi level can be too high.", "These states are calculated without spin–orbit coupling, which would split Ba 5p and In 5p."], "values": {"filled_shells": {"Ba 5p": {"electrons_per_atom": 6.0, "centre_eV": -13.86, "lower_mark_eV": -14.0, "upper_mark_eV": -13.7}, "Pd 4d": {"electrons_per_atom": 9.5, "centre_eV": -2.83, "lower_mark_eV": -4.0, "upper_mark_eV": -1.8}, "In 5s": {"electrons_per_atom": 1.4, "centre_eV": -5.87, "lower_mark_eV": -7.2, "upper_mark_eV": -1.5}, "In 5p": {"electrons_per_atom": 2.3, "centre_eV": -2.51, "lower_mark_eV": -4.5, "upper_mark_eV": -0.3}}, "states_at_the_fermi_level_per_eV_per_atom": 0.49, "mean_states_per_eV_per_atom_in_ranges_from_the_fermi_level": {"−1.5 to 0 eV": 0.39, "−0.3 to 0 eV": 0.46, "0 to 0.3 eV": 0.5, "0 to 1.5 eV": 0.54}, "shares_at_the_fermi_level_percent": {"In 5p": 36, "Pd 4d": 21, "Ba 5d": 13, "Sr 4d": 9, "In 5s": 3, "the rest": 19}, "states_at_the_fermi_level_per_eV_per_atom_of_its_element": {"Ba 5d": 0.5, "Sr 4d": 0.37, "Pd 4d": 0.2, "In 5s": 0.053, "In 5p": 0.69}}, "structure": {"cell": {"a": 4.644, "c": 10.673}, "sites": [["Ba", "1a", 0, 0, 0], ["Sr", "1d", "1/3", "2/3", 0.5], ["Pd", "2g", 0, 0, 0.3048], ["Pd", "2h", "1/3", "2/3", 0.2135], ["In", "2i", "2/3", "1/3", 0.2597]], "relaxed_in": "r²SCAN", "starting_structure": "a calculated one from the Open Quantum Materials Database"}, "ground_state": {"method": "r²SCAN", "program": "our DFT code", "energy_above_hull_meV_per_atom": 16, "magnetic_order": "none"}, "notes_on_the_results": {"notes": ["Within 1.5 eV of the Fermi level the density of states, per eV and atom and averaged over about 0.1 eV, is highest (0.79) at +1.45 eV. Within 1.5 eV of the Fermi level it is lowest (0.30) at −0.60 eV."]}, "run_times": {"this_property": ["Our DFT code, r²SCAN single point with density of states, 2 runs (8 atoms, 324 k-points, 1,536-point k-mesh for the density of states): 66 to 70 s each on 4 vCPUs (AMD EPYC).", "Of these, the runs added for the analysis of the shells (methods run: r²SCAN) used 4.7 vCPU-minutes.", "Of these, the runs added for the analysis of the Fermi level (methods run: r²SCAN) used 4.4 vCPU-minutes.", "A calculation may also rest on runs that weren't added for it."]}}